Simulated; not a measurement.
{"formula": "Cs3LiPa3Se8", "space_group": "R-3m", "property": "orbital make-up of the electronic states", "method": {"name": "r²SCAN+rVV10, with Löwdin's projections of the states", "program": "our DFT code", "known_error": "In our tests on 61 crystals, our DFT code and VASP agreed within 0.05 eV on a centre and 1 point on a share nine times in ten, but another choice of orbitals often changes a share by 10 to 60% of itself, and typically moves a centre by 0.1 eV, or by 0.3 for an early metal's d and 0.7 for a metal's p."}, "notes": ["Our DFT code projects the states on free atoms' orbitals, made orthogonal by Löwdin's method, and our own script averages over energy, so counts and shares are approximate.", "A shell's centre is the mean energy of the middle 80% of its filled states, over all its element's atoms, and its marks are the means around their 10% and 90% points. Its count includes its share of the bonds, so a formally empty shell has one too.", "Energies are from the valence-band top, and states are counted down to −12 eV, or −17 for Cs 5p, Pa 6d and Se 4p. A shell may have gaps between its marks, so its centre is a mean and needn't be a level. Weight in a distant band can pull a mark far out, and the centre too.", "In reality the 5f states of Pa are much changed by spin–orbit coupling and by correlation, which are left out, so their figures are only a rough guide.", "The shares of the highest filled and the lowest empty state are means over any states that are degenerate with them. Those within 0.3 eV can differ, since a flatter band nearby can outweigh that state.", "The rest of the states lies in shells that aren't named, such as most elements' outer s, or in no orbital, as between the atoms. At the lowest empty state it is so large that the named shells are a poor description. Most metals' empty p shells aren't projected on, so their neighbours' counts and shares take in part of that weight.", "The empty d shell of Cs isn't projected on, so the other atoms' shares take in part of that weight.", "The d shell of Pa is wide enough to take in part of the neighbours' states, so its weight in the filled states can be too high.", "These states are calculated without spin–orbit coupling, which would split Cs 5p and Se 4p.", "The remaining notes are on the crystal's structure and ground state.", "Few compounds of Pa have been made, so a missing competing phase is likelier than usual.", "A partly filled 5f shell has several states in r²SCAN, and a calculation can end in one that is up to 0.1 eV per atom above the lowest, with another gap and another ranking of the magnetic orders.", "r²SCAN puts the filled 5f levels of protactinium too high and the empty ones too low, so the real gap may be much wider than r²SCAN's.", "With spin–orbit coupling a gap in r²SCAN+rVV10 is usually too narrow, so it needn't be nearer the real one than the gap without.", "r²SCAN+rVV10 can choose the wrong magnetic order, or give one to a crystal that really has none."], "caution": "The crystal's structure or ground state is in some doubt; see the notes after the results.", "structure": {"cell": {"a": 8.453, "c": 25.089}, "sites": [["Cs", "9d", 0.5, 0, 0.5], ["Li", "3a", 0, 0, 0], ["Pa", "9e", 0.5, 0, 0], ["Se", "6c", 0, 0, 0.2694], ["Se", "18h", 0.1614, 0.8386, 0.6058]], "relaxed_in": "r²SCAN+rVV10", "starting_structure": "a calculated one from the Alexandria database"}, "values": {"filled_shells": {"Cs 5p": {"electrons_per_atom": 6.0, "centre_eV": -9.76, "lower_mark_eV": -10.2, "upper_mark_eV": -9.6}, "Pa 6d": {"electrons_per_atom": 2.4, "centre_eV": null, "lower_mark_eV": null, "upper_mark_eV": -2.6}, "Pa 5f": {"electrons_per_atom": 1.8, "centre_eV": -1.05, "lower_mark_eV": -3.0, "upper_mark_eV": 0.0}, "Se 4p": {"electrons_per_atom": 4.6, "centre_eV": -2.96, "lower_mark_eV": -4.2, "upper_mark_eV": -1.8}}, "shares_within_0.3_eV_of_the_valence_band_top_percent": {"Pa 5f": 97, "Pa 6d": 1, "Se 4p": 1, "the rest": 1}, "shares_within_0.3_eV_of_the_conduction_band_bottom_percent": {"Pa 5f": 71, "Pa 6d": 20, "Se 4p": 4, "the rest": 5}, "shares_of_the_highest_filled_state_percent": {"Pa 5f": 99}, "shares_of_the_lowest_empty_state_percent": {"Pa 6d": 51, "Se 4p": 9, "the rest": 40}, "other_spins_edge_below_the_valence_band_top_eV": 1.45, "other_spins_edge_above_the_conduction_band_bottom_eV": 0.19, "top_and_bottom_have_opposite_spins": false}, "ground_state": {"method": "r²SCAN+rVV10", "program": "our DFT code", "energy_above_hull_meV_per_atom": 70, "magnetic_order": "ferromagnetic", "kind_of_order_is_decided_in_this_method": false}, "notes_on_the_results": {"notes": ["Part of Pa 6d lies far down, among the s bands, which pull its lower mark down to −13.0 eV, and can pull its centre too, which comes out at −4.71 eV, so neither is given as a value.", "The highest energy at which Cs 5p holds most of the states is −9.54 eV, and the next band begins 4.65 eV above that.", "The remaining notes are on the crystal's structure and ground state.", "The ground state's moments on protactinium are the spins alone, without the orbital moments that spin–orbit coupling brings. The real moments on protactinium, and their order, may be quite different, or they may vanish.", "The magnetic order is undecided, since the lowest states are too close to rank with confidence.", "The gap depends on the order: in r²SCAN+rVV10 and on the same k-points, another state, with opposed spins and no net moment, has a gap that is 0.08 eV wider."]}, "run_times": {"this_property": ["Our DFT code, r²SCAN+rVV10 single point with density of states (15 atoms, 4×4×4 k-mesh, 8×8×8 k-mesh for the density of states, spin-polarised): 8.3 min on 16 vCPUs (Intel Xeon)."]}}